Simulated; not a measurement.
{"property": "core-level binding energies and their shifts (XPS)", "surface": "bare Si(100), with buckled dimers (p(2×2))", "species": "SiMe3(NMe2) ((dimethylamino)trimethylsilane), adsorbed whole. Its N is bonded to 1 Si of the surface.", "structure_from": "r²SCAN+rVV10 in our DFT code relaxed it, after a search with a learned potential. It's the lowest structure found in which the adsorbate stays whole, and its reactions, which may lead lower, weren't searched for. In that functional it lies at -1.70 eV from the clean slab and the free adsorbate.", "series": ["Core levels after adsorption of trimethylsilyl compounds, Me3SiX, on bare Si(100), with buckled dimers (p(2×2)), changing the group X", "Core levels after adsorption of SiMe3(NMe2) on the bare (100) faces of group IV, changing the crystal", "Core levels after adsorption of SiMe3(NMe2) on Si(100), changing how the surface is ended"], "slab": "The slab was cut from the bulk crystal, with 7 atomic layers and an H-capped back. The lowest 2 layers and their H are held. Here its cell has 57 Si, 31 H, 5 C and N in all, on 1.18 nm², which makes 0.85 of the added species per nm². The p(2×2) buckling stands in for the real face's closely related c(4×2).", "definition": "A binding energy is the energy that takes one electron out of that atom's core shell, with the other electrons relaxed and the nuclei held, as in the main line of an X-ray photoelectron spectrum (XPS). It counts from the clean face's vacuum level, with the substrate's own lines held where they are on the clean face, as spectra are aligned in practice. A measured spectrum counts from the sample's Fermi level, and so lies several eV lower, so it's the distances between the lines here, the substrate's included, that compare with one. A shift is this line less the other, so that a positive one is a higher binding energy. Its initial-state part is the change in the depth of the shell's Kohn–Sham level without a hole, and its final-state part is the rest, which is negative where the hole is better screened. Satellites, multiplets and vibrations are left out.", "method": "Plane-wave PAW DFT in VASP 6.6.1, in r²SCAN, HSE06 and PBEsol, all on that one structure, with a cutoff of 450 eV, real-space projectors, Gaussian smearing of 0.05 eV, a shifted 2×2 mesh, and the Coulomb kernel cut off across the vacuum. The PAW files are Si_GW, H, C and N_GW. Each energy is the difference of two self-consistent total energies, with and without the hole (ΔSCF). The hole is spherical and has no spin, and the rest of the core is frozen. The runs have no spin. The electron leaves the slab. Our own classical correction turns the thin slab, with a hole in every cell, into a thick solid with one hole. It treats the hole as a charge in a layered dielectric (after Komsa and Pasquarello, Phys. Rev. Lett. 110, 095505, 2013), whose permittivity is the slab's own answer to a field in r²SCAN. With a hole the bands' fillings are held, with few or no empty bands, so VASP's warnings of too few bands and of their order are expected. The energy is minimised until a step gains under 3 meV, or for at most 16 steps (twice, if those still gain over 30), in PBEsol from the ground state's orbitals, and then in each other functional from the last one's. That aims at the state which grows out of the ground state, though where the hole pulls an empty level down, electrons can drift into it. HSE06 took one point of that mesh, plus r²SCAN's change from there to the whole mesh. Charges are Bader's, from critic2, and count the hole's own. They're only a rough guide to a shift, since a hole makes its atom's basin swell, and the border between two atoms of one element moves easily. So a species' gain of Bader electrons overstates what the hole draws from the slab, most of all where its atom is bonded to the surface. A bond here is a distance within about 0.4 Å of the sum of two covalent radii.", "scale": "The calculation gives only differences, so each functional is made to match one measured line of each element, which no shift depends on: Si 2p3/2 at 107.1 eV in SiH4 gas (our estimate from the 107.3 eV that Ozaki et al., 2016 give for Si 2p, which we take for the doublet's centre); N 1s at 405.52 eV in NH3 gas (as given by Jana and Herbert, 2023); C 1s at 290.84 eV in CH4 gas (as given by Wang and Chong, 2025).", "known_errors": "Our lab check was on bare and ended faces of Si, Ge, diamond and SiC, small organic molecules on Si and Ge, and bare III–V faces. r²SCAN missed 31 measured shifts between two lines of one element in one sample by 0.12 eV on average, or 25% of their mean size (HSE06 by 0.12 eV and PBEsol by 0.14 eV), and by 0.6 at most, and had the right sign in 24 of the 25 of 0.2 eV or more. It missed 6 distances between lines of unlike elements by 0.17 eV on average, or 0.06% (HSE06 by 0.16 eV and PBEsol by 0.24 eV), and by 0.3 at most. In a change of those from one species or surface to another it missed by 0.23 eV, or 25% of the changes' mean size. That met our own marks. It had no case like this one, with such a species on this sort of substrate, so these values' errors may be larger. On the molecules by which we chose the PAW files, r²SCAN's shifts differed on average from those of all-electron PySCF, whose whole core relaxes, by 0.18 eV for Si (7%; 6 molecules; 0.11 eV in the final-state part alone), 0.04 eV for N (1%; 8 molecules; 0.02 eV in the final-state part alone) and 0.05 eV for C (1%; 10 molecules; 0.03 eV in the final-state part alone). In tests on a few insulators and semiconductors, a line moved by 0.03 eV on average and 0.16 at most with the holes twice as far apart, at the same coverage (21 holes, in PBEsol); by 0.03 eV on average and 0.10 at most with a thicker slab (9 holes, in PBEsol); by 0.01 eV on average and 0.08 at most with a finer k-mesh (15 holes, in PBEsol); by 0.03 eV on average and 0.13 at most with a cutoff of 600 eV and exact projectors (9 holes, in r²SCAN). No shift of a surface species from a free molecule was checked against measurements, and such a one also has the error of the face's vacuum level. The lines are for this coverage, and include the field of the species in the other cells. In three PBEsol tests outside metals, a quarter of the coverage moved a line by 0.14 to 0.37 eV, or 14 to 27% of the species' change to the vacuum level. A line also depends on its structure: bonds 0.02 Å shorter moved one molecule's Hf 4f by 0.22 eV.", "substrate": {"about": "Its own lines are of a hole on one atom near the clean slab's middle, which is only 4 Å under its outermost atoms, moved by their initial-state shifts to the mean of that element's atoms there.", "binding_energy_eV": {"Si 2p3/2": {"r²SCAN": 104.24, "HSE06": 104.29, "PBEsol": 104.34}}, "standard_deviation_of_those_atoms'_levels_in_r²SCAN_eV": {"Si": 0.17}, "electronic_permittivity_in_the_slab's_middle_in_r²SCAN": 12.6, "change_of_the_vacuum_level_from_the_clean_face's_in_r²SCAN_eV": -1.42}, "lines": [{"line": "Si 2p3/2", "atom": "Si1", "which_is": "Si in SiMe3(NMe2), bonded to 3 C and N", "atoms_like_it_with_itself": 1, "bond_lengths_ang": {"C": [1.86, 1.86, 1.87], "N": [1.86]}, "height_over_the_clean_face's_outermost_heavy_atom_ang": 2.6, "binding_energy_eV": {"r²SCAN": 106.7, "HSE06": 106.7, "PBEsol": 106.59}, "shifts": [{"from": "the substrate's own line", "eV": {"r²SCAN": 2.45, "HSE06": 2.4, "PBEsol": 2.25}, "initial-state_part_in_r²SCAN_eV": 0.9, "final-state_part_in_r²SCAN_eV": 1.55}, {"from": "free SiMe3(NMe2)'s Si bonded to N and 3 C", "eV": {"r²SCAN": 0.84, "HSE06": 0.82, "PBEsol": 0.73}, "initial-state_part_in_r²SCAN_eV": 2.34, "final-state_part_in_r²SCAN_eV": -1.5}], "in_r²SCAN": {"bader_charge_without_and_with_the_hole_e": [2.82, 1.95], "species'_gain_of_bader_electrons_with_the_hole": 0.17, "correction_for_the_hole's_images_already_included_eV": 3.02}}, {"line": "N 1s", "atom": "N2", "which_is": "N in SiMe3(NMe2), bonded to 2 C and Si, and to Si of the surface", "atoms_like_it_with_itself": 1, "bond_lengths_ang": {"C": [1.5, 1.5], "Si": [1.86], "surface Si": [1.98]}, "height_over_the_clean_face's_outermost_heavy_atom_ang": 1.6, "binding_energy_eV": {"r²SCAN": 405.44, "HSE06": 405.49, "PBEsol": 405.45}, "shifts": [{"from": "free SiMe3(NMe2)'s N bonded to 2 C and Si", "eV": {"r²SCAN": 1.71, "HSE06": 1.72, "PBEsol": 1.56}, "initial-state_part_in_r²SCAN_eV": 3.9, "final-state_part_in_r²SCAN_eV": -2.19}], "in_r²SCAN": {"bader_charge_without_and_with_the_hole_e": [-1.59, -1.38], "species'_gain_of_bader_electrons_with_the_hole": 0.21, "correction_for_the_hole's_images_already_included_eV": 2.78}}, {"line": "C 1s", "atom": "C3", "which_is": "C in SiMe3(NMe2), bonded to 3 H and N", "atoms_like_it_with_itself": 2, "bond_lengths_ang": {"H": [1.09, 1.09, 1.09], "N": [1.5]}, "height_over_the_clean_face's_outermost_heavy_atom_ang": 2.3, "binding_energy_eV": {"r²SCAN": 291.13, "HSE06": 291.13, "PBEsol": 291.01}, "shifts": [{"from": "free SiMe3(NMe2)'s C bonded to 3 H and N", "eV": {"r²SCAN": -0.03, "HSE06": -0.05, "PBEsol": -0.14}, "initial-state_part_in_r²SCAN_eV": 1.96, "final-state_part_in_r²SCAN_eV": -1.99}], "in_r²SCAN": {"bader_charge_without_and_with_the_hole_e": [0.23, -0.82], "species'_gain_of_bader_electrons_with_the_hole": 0.21, "correction_for_the_hole's_images_already_included_eV": 2.84}}, {"line": "C 1s", "atom": "C4", "which_is": "C in SiMe3(NMe2), bonded to 3 H and Si", "atoms_like_it_with_itself": 3, "bond_lengths_ang": {"H": [1.09, 1.09, 1.09], "Si": [1.86]}, "height_over_the_clean_face's_outermost_heavy_atom_ang": 2.8, "binding_energy_eV": {"r²SCAN": 289.69, "HSE06": 289.68, "PBEsol": 289.65}, "shifts": [{"from": "free SiMe3(NMe2)'s C bonded to 3 H and Si", "eV": {"r²SCAN": 0.02, "HSE06": -0.02, "PBEsol": -0.09}, "initial-state_part_in_r²SCAN_eV": 1.66, "final-state_part_in_r²SCAN_eV": -1.64}], "in_r²SCAN": {"bader_charge_without_and_with_the_hole_e": [-0.74, -1.44], "species'_gain_of_bader_electrons_with_the_hole": 0.14, "range_of_the_like_atoms'_initial-state_shifts_from_this_one_eV": [-0.01, 0.23], "correction_for_the_hole's_images_already_included_eV": 2.99}}, {"line": "Si 2p3/2", "atom": "Si5", "which_is": "surface Si bonded to 3 Si, and to N of the species", "atoms_like_it_with_itself": 1, "bond_lengths_ang": {"Si": [2.39, 2.39, 2.44], "species N": [1.98]}, "height_over_the_clean_face's_outermost_heavy_atom_ang": -0.2, "binding_energy_eV": {"r²SCAN": 105.07, "HSE06": 105.15, "PBEsol": 105.1}, "shifts": [{"from": "the substrate's own line", "eV": {"r²SCAN": 0.82, "HSE06": 0.85, "PBEsol": 0.76}, "initial-state_part_in_r²SCAN_eV": 0.74, "final-state_part_in_r²SCAN_eV": 0.08}], "in_r²SCAN": {"bader_charge_without_and_with_the_hole_e": [0.29, -0.53], "correction_for_the_hole's_images_already_included_eV": 2.46}}], "agreement_of_the_functionals": {"shifts_whose_sign_they_agree_on": 4, "shifts_whose_sign_they_disagree_on": 0, "other_shifts_within_0.1_eV_of_zero_in_one_or_more": 2, "their_mean_span": "0.13 eV, or 13% of the shifts' mean size"}, "clean_face's_top_atoms'_binding_energies_in_r²SCAN_eV": ["Si bonded to 3 Si, 0.0 Å deep: 103.74", "Si bonded to 4 Si, 1.5 Å deep: 104.27", "Si bonded to 3 Si, 0.7 Å deep: 104.46"], "structure": {"about": "In Å, with z along the outward normal. The atoms with lines are numbered, and the rest of the species and the slab's nearest atoms follow.", "cell_ang": [[10.872, 0.0, 0.0], [0.0, 10.872, 0.0], [0.0, 0.0, 25.0]], "atoms": ["Si1 0.00 0.00 0.00", "N2 -0.91 -1.23 -1.06", "C3 -0.98 -2.52 -0.29", "C4 1.75 -0.60 0.16", "Si5 -0.19 -1.64 -2.86", "C -0.75 -0.06 1.71", "H -0.55 -0.99 2.24", "H -0.27 0.75 2.28", "H -1.82 0.13 1.74", "H 1.80 -1.38 0.92", "H 2.39 0.23 0.48", "H 2.17 -0.99 -0.76", "C -0.37 1.69 -0.68", "H -0.33 1.75 -1.77", "H 0.37 2.40 -0.30", "H -1.36 2.01 -0.36", "C -2.30 -0.72 -1.23", "H 0.03 -2.86 -0.05", "H -1.48 -3.28 -0.88", "H -1.55 -2.36 0.63", "H -2.30 0.13 -1.92", "H -2.71 -0.39 -0.28", "H -2.94 -1.51 -1.63", "Si 0.69 0.26 -4.01", "Si -2.06 -2.53 -4.06", "Si 1.53 -3.34 -2.54", "Si -3.07 -4.22 -2.72", "Si -3.99 -8.70 -2.62", "Si 2.44 1.24 -2.73", "Si 3.97 -0.35 -3.39", "Si -2.31 -7.83 -4.08", "Si 6.03 0.49 -4.08", "Si 1.91 -1.04 -5.56", "Si -0.77 -3.75 -5.59", "Si -1.47 -5.77 -3.37", "Si -0.78 -9.21 -5.29"]}, "run_times": ["the ground state of a slab in VASP, in PBEsol and then r²SCAN, with its answer to a field (94 atoms): 430 s on 16 vCPUs (AMD EPYC).", "the ground state of a slab in VASP, in PBEsol and then r²SCAN and then HSE06 (94 atoms): 504 s on 16 vCPUs (AMD EPYC).", "a core hole of a slab in VASP, in PBEsol and then r²SCAN, 5 runs (94 atoms): 261 to 352 s each on 16 vCPUs (AMD EPYC).", "a core hole of a slab in VASP, in PBEsol and then r²SCAN and then HSE06, 5 runs (94 atoms): 266 to 836 s each on 16 vCPUs (AMD EPYC)."]}